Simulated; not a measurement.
{"formula": "V3WCr4", "space_group": "P4/mmm", "property": "magnetic moments under pressure", "method": {"name": "r²SCAN, from cells of slightly less and more volume with the shape and atoms relaxed, at 0 K", "program": "dft", "known_error": "In our tests of r²SCAN on three strongly magnetic metals, the net moment's fall with pressure was within 12% of the measured one in two of them, but three times too small in YFe₂, and in 29 crystals whose d ln m/d ln V was 1 or more, another meta-GGA found no magnetic order in half, and typically differed by a factor of two in the rest."}, "notes": ["r²SCAN can give V, Cr or Mn moments that are too large, or that the real metal lacks, and may then make it far too soft. In one test, on ten metals in which a third or more of the atoms were of those elements and had at least 1 μB, three bulk moduli were 24 to 43% below the measured ones, and the rest within 18%.", "The values leave out spin–orbit coupling.", "The remaining notes are on the crystal's structure and ground state.", "r²SCAN puts the magnetic metals Cr, Fe and Co too low in energy beside many of their compounds, so one that has been made can seem unstable, most of all where that element is among its competing phases.", "r²SCAN can give a metal moments that are too large, or that the real one lacks, and can choose the wrong order."], "values": {"log_moment_slope_with_log_volume": 5.87, "hydrostatic_bulk_modulus_GPa": 170}, "structure": {"cell": {"a": 2.956, "c": 11.799}, "sites": [["V", "1a", 0, 0, 0], ["V", "2g", 0, 0, 0.2484], ["W", "1b", 0, 0, 0.5], ["Cr", "2h", 0.5, 0.5, 0.1243], ["Cr", "2h", 0.5, 0.5, 0.3709]], "relaxed_in": "r²SCAN", "starting_structure": "a calculated one from the Alexandria database"}, "ground_state": {"method": "r²SCAN", "program": "dft", "energy_above_hull_meV_per_atom": 70, "magnetic_order": "antiferromagnetic"}, "notes_on_the_results": {"notes": ["With 2% less and more volume (steps of 0.02 in ln V), and the shape and atoms relaxed, in the same magnetic order, the pressure changes by +3.58 and −3.21 GPa, which is a bulk modulus of 170 GPa. Each 1% of volume changes a by 0.32% and c by 0.36%.", "The integral of the spin density's size, which is 1.05 μB per atom, changes by −12.06% when squeezed and by +11.40% when stretched, so d ln m/d ln V is 5.87."]}, "run_times": {"this_property": ["r²SCAN relaxation in a fixed cell, 5 runs (16 atoms, 576 k-points, spin-polarised): from 29 s (1 step) to 2.4 min (3 steps) on 16 vCPUs, summing to 5.2 min."]}}